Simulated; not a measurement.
{"formula": "Y8RuCu2", "space_group": "C2/m", "property": "orbital make-up of the electronic states", "method": {"name": "r²SCAN, with Löwdin's projections of the states", "program": "our DFT code", "known_error": "In our tests on 61 crystals, our DFT code and VASP agreed within 0.05 eV on a centre and 1 point on a share nine times in ten, but another choice of orbitals often changes a share by 10 to 60% of itself, and typically moves a centre by 0.1 eV, or by 0.3 for an early metal's d and 0.7 for a metal's p."}, "notes": ["Our DFT code projects the states on free atoms' orbitals, made orthogonal by Löwdin's method, and our own script averages over energy, so counts and shares are approximate.", "A shell's centre is the mean energy of the middle 80% of its filled states, over all its element's atoms, and its marks are the means around their 10% and 90% points. Its count includes its share of the bonds, so a formally empty shell has one too.", "Energies are from the Fermi level, and states are counted down to −12 eV, or −17 for Y 4d. A shell may have gaps between its marks, so its centre is a mean and needn't be a level. Weight in a distant band can pull a mark far out, and the centre too.", "Densities of states are of both spins, and are converged to about 5%, except beside narrow peaks and in dips. Those at the Fermi level are averaged over about 0.1 eV, so beside a steep edge they take in its tail.", "The rest of the states lies in shells that aren't named, such as most elements' outer s, or in no orbital, as between the atoms. Most metals' empty p shells aren't projected on, so their neighbours' counts and shares take in part of that weight.", "The d shell of Y is wide enough to take in part of the neighbours' states, so its weight in the filled states and at the Fermi level can be too high."], "caution": "The crystal's structure or ground state is in some doubt; see the notes after the results.", "values": {"filled_shells": {"Y 4d": {"electrons_per_atom": 2.1, "centre_eV": -1.31, "lower_mark_eV": -3.1, "upper_mark_eV": -0.2}, "Ru 4d": {"electrons_per_atom": 7.5, "centre_eV": -1.86, "lower_mark_eV": -2.3, "upper_mark_eV": -1.2}, "Cu 3d": {"electrons_per_atom": 9.6, "centre_eV": -3.16, "lower_mark_eV": -3.3, "upper_mark_eV": -2.9}}, "states_at_the_fermi_level_per_eV_per_atom": 0.64, "mean_states_per_eV_per_atom_in_ranges_from_the_fermi_level": {"−1.5 to 0 eV": 0.85, "−0.3 to 0 eV": 0.88, "0 to 0.3 eV": 0.61, "0 to 1.5 eV": 0.97}, "shares_at_the_fermi_level_percent": {"Y 4d": 75, "Ru 4d": 3, "Cu 3d": 2, "the rest": 20}, "states_at_the_fermi_level_per_eV_per_atom_of_its_element": {"Y 4d": 0.66, "Ru 4d": 0.19, "Cu 3d": 0.072}}, "structure": {"cell": {"a": 17.311, "b": 5.145, "c": 6.685, "beta": 107.67}, "sites": [["Y", "4i", 0.0899, 0, 0.4374], ["Y", "4i", 0.1676, 0, 0.9758], ["Y", "4i", 0.3031, 0, 0.6779], ["Y", "4i", 0.4662, 0, 0.2031], ["Ru", "2a", 0, 0, 0], ["Cu", "4i", 0.3162, 0, 0.2809]], "relaxed_in": "r²SCAN", "starting_structure": "a calculated one from the Alexandria database"}, "ground_state": {"method": "r²SCAN", "program": "our DFT code", "energy_above_hull_meV_per_atom": 32, "magnetic_order": "ferromagnetic", "kind_of_order_is_decided_in_this_method": false}, "notes_on_the_results": {"notes": ["Within 1.5 eV of the Fermi level the density of states, per eV and atom and averaged over about 0.1 eV, is highest (1.61) at the upper end of that range. Within 1.5 eV of the Fermi level it is lowest (0.54) at +0.45 eV.", "The remaining notes are on the crystal's structure and ground state.", "The magnetic order is undecided, since a rougher run with opposed spins, which are slight within the atomic spheres, ended near or below parallel spins and wasn't followed up. DFT often gives a metal weak moments that the real one lacks, so this one's may not be real."]}, "run_times": {"this_property": ["Our DFT code, r²SCAN single point with density of states (11 atoms, 294 k-points, 2,156-point k-mesh for the density of states, spin-polarised): 4.0 min on 16 vCPUs (AMD EPYC)."]}}